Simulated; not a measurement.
{"formula": "MgZn3F8", "space_group": "Cm", "property": "surface energy and band edges", "of": {"face": "(0 0 1)", "terminations": ["F, with F at 0.21 Å and MgZnF at 0.54 Å beneath it as cut", "F, with F at 0.11 Å and Zn2F at 0.57 Å beneath it as cut"]}, "method": {"name": "r²SCAN on a slab", "program": "dft"}, "notes": ["The cut breaks 12.1 Zn–F (2.08 to 2.28 Å) and 4.0 Mg–F (2.14 Å) bonds per nm², for the two new faces together.", "The slab's two sides differ, so its energy and stress are their means, and any pair of numbers is in the order of the terminations.", "The slab is bare and stoichiometric. A learned potential (PET-OMat) chose its cut.", "The remaining notes are on the crystal's structure and ground state.", "The gap of a halide in r²SCAN is typically 25 to 35% too narrow, by our tests."], "caution": "Some of these results are doubtful; see the notes after them.", "values": {"mean_surface_energy_J_per_m2": null, "ionisation_energy_eV": null, "electron_affinity_eV": null}, "structure": {"cell": {"a": 12.755, "b": 3.901, "c": 6.671, "beta": 106.92}, "sites": [["Mg", "2a", 0, 0, 0], ["Zn", "2a", 0.1008, 0, 0.5893], ["Zn", "2a", 0.2994, 0, 0.0063], ["Zn", "2a", 0.3992, 0, 0.5939], ["F", "2a", 0.0616, 0, 0.2927], ["F", "2a", 0.1359, 0, 0.9172], ["F", "2a", 0.2637, 0, 0.6822], ["F", "2a", 0.3294, 0, 0.3028], ["F", "2a", 0.468, 0, 0.9502], ["F", "2a", 0.5605, 0, 0.5982], ["F", "2a", 0.8415, 0, 0.0003], ["F", "2a", 0.9359, 0, 0.6655]], "relaxed_in": "r²SCAN", "starting_structure": "a calculated one from the Alexandria database", "slab": {"atoms": 36, "thickness_A": 19.1, "surface_cell": {"a": 3.9, "b": 6.67, "gamma": 73.0}}}, "ground_state": {"method": "r²SCAN", "program": "dft", "energy_above_hull_meV_per_atom": 68, "magnetic_order": "none"}, "notes_on_the_results": {"notes": ["As cut, the slab has an electric field inside, from a polar cut or from charge that passes between its sides, and it wasn't relaxed. Another termination of this face needn't have one. Such a field tilts a slab's levels, and makes its energy depend on its thickness. So its figures are unreliable, and none is given as a value."], "on_the_method": {"known_error": "None applies, since it gives no value."}}, "run_times": {"this_property": ["The learned potential PET-OMat, first guess at the structure, which DFT may not use (12 atoms): 10 s on 4 vCPUs (AMD EPYC).", "The learned potential PET-OMat, screening and relaxations of candidate slabs, 4 runs (at most 128 atoms): from 62 s (1 face) to 7.2 min (14 faces) on 16 vCPUs, summing to 12 min.", "r²SCAN relaxation in a fixed cell, 6 runs (cell with vacuum): from 18 s (24 atoms, 15 k-points, 5 steps) to 97 s (108 atoms, 6 k-points, 6 steps) on 16 vCPUs (Intel Xeon), summing to 4.6 min.", "r²SCAN single point, 8 runs (cell with vacuum): from 8 s (36 atoms, 9 k-points) to 52 s (108 atoms, 6 k-points) on 16 vCPUs, summing to 3.4 min.", "r²SCAN single point, 8 runs: from 16 s (12 atoms, 78 k-points) to 41 s (72 atoms, 2 k-points, cell with vacuum) on 4 vCPUs (Intel Xeon), summing to 3.2 min.", "r²SCAN single point with band energies, 3 runs (cell with vacuum): from 39 s (36 atoms, 18 k-points, bands at 26 k-points) to 1.7 min (60 atoms, 9 k-points, bands at 20 k-points) on 16 vCPUs, summing to 3.9 min.", "r²SCAN single point with band energies, 2 runs (12 atoms, bands at 1 k-point): 11 s (36 k-points) and 14 s (60 k-points) on 4 vCPUs (Intel Xeon).", "HSE06 single point with band energies (12 atoms, 36 k-points, bands at 1 k-point): 13 s on 16 vCPUs (Intel Xeon).", "HSE06 single point, 3 runs (cell with vacuum): from 37 s (36 atoms, 4 k-points) to 54 s (72 atoms, 2 k-points) on 16 vCPUs (Intel Xeon), summing to 2.3 min.", "Together these used 7.2 vCPU-hours.", "These runs were for 4 cuts of its faces together."]}}